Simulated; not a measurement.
{"material": "ZnO with Li on 4.17% of the cation sites and B on 4.17% of the cation sites, stress-free", "series": ["ZnO with 2 Li on cation sites and 2 X on cation sites, in a cell of 48 formula units, stress-free: the element X changes", "ZnO with n Li on cation sites and n B on cation sites, in a cell of 48 formula units, stress-free: the number n changes"], "method": "Plane-wave PAW DFT in our DFT code, with static nuclei, in a neutral periodic cell of 48 formula units, Zn44Li2B2O48. Structures were searched with the learned potential PET-MAD, which also proposed the steps, and relaxed on r²SCAN+rVV10's forces at the k-point (¼, ¼, ¼). Values in r²SCAN, PBEsol and LDA are each relaxed again in that functional, on its own lattice, and HSE06's are single points on the r²SCAN+rVV10 structures. Energies, gaps and charges are taken on four k-points that include Γ, after a search for lower electronic states, which also tries spin in the main method, and in the others if the gap is narrow. A gap is between the last filled and the first empty level there, a defect's included. The smooth cutoff is centred at 570 eV, or 510 eV in HSE06. The cell's size and c/a are free, and it keeps its hexagonal or cubic shape. The cations are in one fixed quasi-random arrangement. Coordinations are Hoppe's effective ones, with their weighted bond lengths. The layered structure is the wurtzite's own cell, relaxed with each column's mean buckling held at zero, so it needn't be a minimum. Rock salt and zinc blende have a quasi-random arrangement of their own. Two cells' levels are lined up by the mean electrostatic potential at their O atoms. There is no vibrational, surface or interface energy.", "known_errors": ["The checks against measurements give mean differences, for r²SCAN+rVV10 unless another method is named. Our marks were set beforehand. A value's is in brackets, and changes between compositions or stresses have to be within 50% of their size, with 80% going the right way.", "The lattice constant a, against AlScN and GaScN films: 0.8% off on 13 values (mark 1%); the changes are 31% off; 9 of 9 go the right way. This met our marks.", "The ratio c/a, against AlScN, AlBN, GaScN and ZnMgO films: 0.9% off on 20 values (mark 1.5%); the changes are 33% off; 12 of 12 go the right way. This met our marks.", "The HSE06 gap, against AlScN, AlBN, AlYN and ZnMgO films: 12% off on 13 values (mark 10%); the changes are 39% off; 7 of 8 go the right way. This missed our marks.", "The dopant's share past which rock salt is lower than wurtzite, against where it first appears in films: 33% off on 4 values (mark 25%). This missed our marks. It's 49% against 35 to 40% in AlScN, 37% against 58% in ZnMgO, and 19% against 30% in AlCrN.", "Other dopants weren't checked, nor the effects of vacancies or strain.", "VASP's r²SCAN+rVV10 differs by 1% on 7 energies (of 339 meV per formula unit on average).", "In undoped crystals, on 33 energies (of 350 meV per formula unit on average), the differences from the RPA are 3% for r²SCAN+rVV10, 5% for r²SCAN, 9% for PBEsol, 6% for LDA and 4% for HSE06.", "A doped cell's stress-free phases are searched twice, the second time harder. So a lower form may remain.", "Another quasi-random arrangement of the dopants changed 36 energies between phases by 5% on average, and 27 meV per formula unit at most."], "energy_over_the_wurtzite_phase_meV_per_formula_unit": {"layered hexagonal (held flat)": {"r²SCAN+rVV10": 119.9, "r²SCAN": 125.9, "PBEsol": 132.0, "LDA": 139.0, "HSE06": 135.3, "methods_agree_on_the_sign": "yes"}, "rock salt": {"r²SCAN+rVV10": 160.6, "r²SCAN": 203.8, "PBEsol": 223.5, "LDA": 222.4, "HSE06": 252.3, "methods_agree_on_the_sign": "yes"}, "zinc blende": {"r²SCAN+rVV10": 19.2, "r²SCAN": 20.1, "PBEsol": 16.1, "LDA": 15.1, "HSE06": 25.5, "methods_agree_on_the_sign": "yes"}}, "lowest_of_these": {"r²SCAN+rVV10": "wurtzite", "r²SCAN": "wurtzite", "PBEsol": "wurtzite", "LDA": "wurtzite", "HSE06": "wurtzite"}, "changes": {"from": "ZnO, stress-free", "the layered hexagonal (held flat) phase's energy over the wurtzite phase's, in meV per formula unit": {"r²SCAN+rVV10": 12.3, "r²SCAN": 7.1, "PBEsol": 10.3, "LDA": 14.6, "HSE06": 4.1, "methods_agree_on_the_sign": "yes"}, "the rock salt phase's energy over the wurtzite phase's, in meV per formula unit": {"r²SCAN+rVV10": 8.9, "r²SCAN": -2.1, "PBEsol": -0.7, "LDA": 5.7, "HSE06": -11.1, "methods_agree_on_the_sign": "no"}, "the zinc blende phase's energy over the wurtzite phase's, in meV per formula unit": {"r²SCAN+rVV10": 1.8, "r²SCAN": 2.1, "PBEsol": 2.1, "LDA": 1.9, "HSE06": 2.6, "methods_agree_on_the_sign": "too close to tell"}, "the wurtzite phase's gap, in eV": {"r²SCAN+rVV10": 0.05, "r²SCAN": 0.05, "PBEsol": 0.08, "LDA": 0.07, "HSE06": 0.02, "methods_agree_on_the_sign": "too close to tell"}, "the wurtzite phase's last filled and first empty levels, in eV": {"HSE06": [0.14, 0.16]}}, "phases": {"wurtzite": {"search": "PET-MAD relaxed 51 starts, of which 51 kept this phase, and r²SCAN+rVV10 refined 2.", "r²SCAN+rVV10": {"a_A": 3.188, "c_A": 5.141, "c_over_a": 1.613, "mean_u": 0.3791, "least_and_most_buckling_of_a_column_A": [0.58, 0.86], "volume_per_cation_site_A3": 22.62, "by_element": {"Zn": {"coordination": 3.9, "bond_A": 1.963, "bader_charge_e": 1.29}, "Li": {"coordination": 3.9, "bond_A": 1.946, "bader_charge_e": 0.89}, "B": {"coordination": 4.0, "bond_A": 1.518, "bader_charge_e": 2.42}, "O": {"coordination": 3.5, "bond_A": 1.882, "bader_charge_e": -1.32}}}, "r²SCAN": {"a_A": 3.198, "c_A": 5.157}, "PBEsol": {"a_A": 3.192, "c_A": 5.158}, "LDA": {"a_A": 3.151, "c_A": 5.098}, "gap_eV": {"r²SCAN+rVV10": 1.26, "r²SCAN": 1.31, "PBEsol": 0.8, "LDA": 0.88, "HSE06": 2.59}}, "layered hexagonal (held flat)": {"r²SCAN+rVV10": {"a_A": 3.352, "c_A": 4.537, "c_over_a": 1.353, "mean_u": 0.5, "least_and_most_buckling_of_a_column_A": [0.0, 0.0], "volume_per_cation_site_A3": 22.08, "by_element": {"Zn": {"coordination": 4.1, "bond_A": 1.998, "bader_charge_e": 1.31}, "Li": {"coordination": 3.5, "bond_A": 1.937, "bader_charge_e": 0.89}, "B": {"coordination": 3.0, "bond_A": 1.418, "bader_charge_e": 2.42}, "O": {"coordination": 3.7, "bond_A": 1.918, "bader_charge_e": -1.34}}}, "r²SCAN": {"a_A": 3.356, "c_A": 4.578}, "PBEsol": {"a_A": 3.35, "c_A": 4.585}, "LDA": {"a_A": 3.312, "c_A": 4.51}, "gap_eV": {"r²SCAN+rVV10": 1.43, "r²SCAN": 1.47, "PBEsol": 0.97, "LDA": 1.1, "HSE06": 2.71}, "last_filled_and_first_empty_levels'_shifts_from_the_wurtzite_phase_eV": {"HSE06": [-0.12, 0.01]}}, "rock salt": {"search": "PET-MAD relaxed 51 starts, of which 51 kept this phase, and r²SCAN+rVV10 refined 2.", "r²SCAN+rVV10": {"a_A": 4.253, "volume_per_cation_site_A3": 19.23, "by_element": {"Zn": {"coordination": 5.7, "bond_A": 2.114, "bader_charge_e": 1.33}, "B": {"coordination": 3.0, "bond_A": 1.396, "bader_charge_e": 2.41}, "Li": {"coordination": 5.6, "bond_A": 2.143, "bader_charge_e": 0.9}, "O": {"coordination": 5.1, "bond_A": 2.019, "bader_charge_e": -1.36}}}, "r²SCAN": {"a_A": 4.267}, "PBEsol": {"a_A": 4.265}, "LDA": {"a_A": 4.211}, "gap_eV": {"r²SCAN+rVV10": 1.7, "r²SCAN": 1.69, "PBEsol": 1.02, "LDA": 1.23, "HSE06": 2.9}, "last_filled_and_first_empty_levels'_shifts_from_the_wurtzite_phase_eV": {"HSE06": [-0.07, 0.24]}}, "zinc blende": {"search": "PET-MAD relaxed 51 starts, of which 51 kept this phase, and r²SCAN+rVV10 refined 2.", "r²SCAN+rVV10": {"a_A": 4.486, "volume_per_cation_site_A3": 22.57, "by_element": {"Zn": {"coordination": 3.9, "bond_A": 1.962, "bader_charge_e": 1.28}, "B": {"coordination": 4.0, "bond_A": 1.514, "bader_charge_e": 2.42}, "Li": {"coordination": 3.8, "bond_A": 1.933, "bader_charge_e": 0.89}, "O": {"coordination": 3.5, "bond_A": 1.882, "bader_charge_e": -1.31}}}, "r²SCAN": {"a_A": 4.5}, "PBEsol": {"a_A": 4.495}, "LDA": {"a_A": 4.438}, "gap_eV": {"r²SCAN+rVV10": 1.17, "r²SCAN": 1.21, "PBEsol": 0.72, "LDA": 0.81, "HSE06": 2.44}, "last_filled_and_first_empty_levels'_shifts_from_the_wurtzite_phase_eV": {"HSE06": [0.04, -0.11]}}}, "r²SCAN+rVV10_structure_of_the_wurtzite_phase": {"cell_A": [[9.563, 0.0, 0.0], [0.0, 11.043, 0.0], [0.0, 0.0, 10.281]], "fractional_positions": {"Zn": "0.0006 0.9987 0.0004; 0.1691 0.2522 0.9994; 0.9982 0.1662 0.2487; 0.1731 0.4174 0.2569; 0.0052 0.9999 0.4993; 0.1760 0.2500 0.4985; 0.0018 0.1669 0.7506; 0.1759 0.4189 0.7378; 0.0050 0.4976 0.9988; 0.1708 0.7493 0.9998; 0.9960 0.6669 0.2486; 0.1703 0.9182 0.2565; 0.0052 0.5004 0.5027; 0.1681 0.7461 0.5019; 0.9964 0.6672 0.7539; 0.1703 0.9165 0.7454; 0.3346 0.9994 0.9955; 0.5009 0.2570 0.9961; 0.3391 0.1647 0.2493; 0.4969 0.4265 0.2567; 0.4902 0.2563 0.5058; 0.3381 0.1653 0.7471; 0.3375 0.4978 0.9935; 0.5026 0.7451 0.0065; 0.3383 0.6620 0.2566; 0.5032 0.9121 0.2544; 0.4975 0.7433 0.4929; 0.3368 0.6595 0.7412; 0.4968 0.9137 0.7464; 0.6646 0.9998 0.9973; 0.8327 0.2508 0.9998; 0.6647 0.1685 0.2513; 0.8309 0.4244 0.2505; 0.6563 0.0024 0.5017; 0.8324 0.2511 0.5023; 0.6619 0.1706 0.7486; 0.8270 0.4190 0.7508; 0.6636 0.5025 0.0045; 0.8281 0.7477 0.0087; 0.8263 0.9125 0.2530; 0.6574 0.5027 0.4972; 0.8284 0.7501 0.4935; 0.6662 0.6628 0.7495; 0.8322 0.9153 0.7503", "Li": "0.3341 0.9988 0.5011; 0.5025 0.4195 0.7423", "B": "0.3318 0.5019 0.5021; 0.6647 0.6648 0.2542", "O": "0.9960 0.9943 0.1927; 0.1678 0.2516 0.1918; 0.0027 0.1718 0.4397; 0.2009 0.4361 0.4512; 0.9990 0.9993 0.6907; 0.1679 0.2503 0.6878; 0.0009 0.1669 0.9427; 0.1699 0.4179 0.9294; 0.0043 0.4991 0.1917; 0.1716 0.7469 0.1938; 0.9979 0.6659 0.4374; 0.1690 0.9107 0.4431; 0.0003 0.4998 0.6916; 0.1665 0.7453 0.6920; 0.9975 0.6683 0.9473; 0.1662 0.9151 0.9390; 0.3386 0.9954 0.1868; 0.5033 0.2623 0.1914; 0.3361 0.1659 0.4359; 0.4628 0.4385 0.4496; 0.3346 0.9996 0.6897; 0.4992 0.2566 0.6916; 0.3354 0.1676 0.9413; 0.5047 0.4213 0.9344; 0.3328 0.5020 0.1832; 0.5328 0.7286 0.2055; 0.3319 0.6324 0.4501; 0.4973 0.9086 0.4401; 0.3317 0.5021 0.6451; 0.5021 0.7460 0.6815; 0.3368 0.6663 0.9340; 0.5006 0.9093 0.9414; 0.6650 0.0007 0.1891; 0.8311 0.2567 0.1917; 0.6609 0.1731 0.4417; 0.8316 0.4211 0.4404; 0.6658 0.0004 0.6924; 0.8344 0.2511 0.6922; 0.6664 0.1667 0.9410; 0.8318 0.4202 0.9447; 0.6643 0.5347 0.2061; 0.7952 0.7306 0.2054; 0.6647 0.6647 0.4007; 0.8298 0.9196 0.4415; 0.6657 0.5014 0.6817; 0.8312 0.7487 0.6834; 0.6673 0.6665 0.9384; 0.8330 0.9123 0.9437"}}, "run_times": ["one phase's search with PET-MAD, and its r²SCAN+rVV10 relaxations in our DFT code, 6 runs (96 atoms): 97 to 188 s each on 8 vCPUs (AMD EPYC 9755, Intel Xeon).", "one route's r²SCAN+rVV10 relaxations and elastic bands in our DFT code, with starts and steps from PET-MAD (96 atoms): 589 s on 8 vCPUs (AMD EPYC 9755).", "r²SCAN+rVV10 single points in our DFT code, with a search for lower electronic states and Bader charges (96 atoms): 528 s on 8 vCPUs (AMD EPYC 9755).", "the phases, bands and saddle relaxed again in r²SCAN, in our DFT code, with steps from PET-MAD (96 atoms): 643 s on 8 vCPUs (AMD EPYC 9755).", "r²SCAN single points in our DFT code, with a search for lower electronic states (96 atoms): 147 s on 8 vCPUs (AMD EPYC 9755).", "the phases, bands and saddle relaxed again in PBEsol, in our DFT code, with steps from PET-MAD (96 atoms): 382 s on 8 vCPUs (AMD EPYC 9755).", "PBEsol single points in our DFT code, with a search for lower electronic states (96 atoms): 99 s on 8 vCPUs (AMD EPYC 9755).", "the phases, bands and saddle relaxed again in LDA, in our DFT code, with steps from PET-MAD (96 atoms): 377 s on 8 vCPUs (AMD EPYC 9755).", "LDA single points in our DFT code, with a search for lower electronic states (96 atoms): 91 s on 8 vCPUs (AMD EPYC 9755).", "HSE06 single points in our DFT code, with a search for lower electronic states (96 atoms): 40 s on one H100."]}